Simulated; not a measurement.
{"formula": "Rb3PrAc2S6", "space_group": "C2/m", "property": "effective masses", "method": {"name": "r²SCAN+rVV10 without spin–orbit coupling or phonons, as the bare bands' conductivity masses, averaged over each edge's carriers at 300 K", "program": "Our DFT code and BoltzTraP2 26.3.1", "known_error": "We have no test with 4f electrons in the core, and in our tests against HSE06 with spin–orbit coupling, r²SCAN's mean masses were 8% off for the electrons of 12 semiconductors and 13% off for the holes of nine, which were mostly too light."}, "notes": ["A carrier's mass is the harmonic mean over directions.", "The distance to the next band is the least at one k-point, among the states within 0.1 eV of the edge.", "Spin–orbit coupling on its heavy atoms can change the masses markedly.", "Real 4f levels, which are left out, can lie within the gap, and then take the place of a band edge.", "Coordinates of k are in the reciprocal axes of the conventional cell.", "The remaining notes are on the crystal's structure and ground state.", "Pr is calculated as trivalent, with its 4f electrons held in the core, so their moment and levels are left out. Its PAW file is pslibrary's, regenerated with an added f projector that was set by agreement with VASP.", "The gap in r²SCAN+rVV10 is usually too narrow, but the 4f levels that are left out, above all Pr's and Tb's, can really lie inside a wide gap, and make the real one narrower still.", "The ground state's values with spin–orbit coupling are our DFT code's without it, plus the changes that VASP finds in r²SCAN, since our DFT code can't add it with our PAW files that hold 4f electrons in the core."], "caution": "Some of these results are doubtful; see the notes after them.", "structure": {"cell": {"a": 19.791, "b": 4.366, "c": 9.153, "beta": 106.95}, "sites": [["Rb", "2a", 0, 0, 0], ["Rb", "4i", 0.3333, 0, 0.6661], ["Pr", "2c", 0, 0, 0.5], ["Ac", "4i", 0.3351, 0, 0.1701], ["S", "4i", 0.153, 0, 0.6009], ["S", "4i", 0.176, 0, 0.0603], ["S", "4i", 0.4927, 0, 0.2837]], "relaxed_in": "r²SCAN+rVV10", "starting_structure": "a calculated one from the Alexandria database"}, "values": {"electron_mass_mₑ": 0.61, "electron_masses_by_direction_mₑ": {"along b": 0.5, "normal to the ab plane": 0.61, "along a": 0.76}, "electron_density_of_states_mass_mₑ": 1.1, "effective_density_of_conduction_states_at_300_K_per_cm3": 3e+19, "conduction_bottom_at": "zone-boundary point k = (1, 0, 0)", "distance_to_the_next_conduction_band_eV": 0.39, "hole_mass_mₑ": 2.5, "hole_masses_by_direction_mₑ": {"along b": 2.0, "at 26° from the normal to the ab plane": 2.2, "at 5° from [10−1]": 4.0}, "hole_density_of_states_mass_mₑ": 3.1, "effective_density_of_valence_states_at_300_K_per_cm3": 1.4e+20, "valence_top_at": "Γ", "distance_to_the_next_valence_band_eV": 0.0}, "ground_state": {"method": "r²SCAN+rVV10", "program": "our DFT code", "energy_above_hull_meV_per_atom": 5, "magnetic_order_without_4f_moments": "none"}, "notes_on_the_results": {"notes": ["A check of the slopes at some points suggests that the interpolation makes the holes about 8% too heavy."]}, "run_times": {"this_property": ["Our DFT code, r²SCAN+rVV10 single point with band energies, 6 runs (12 atoms, 24 k-points): from 8 s (bands at 50 k-points) to 20 s (bands at 320 k-points) on 16 vCPUs (AMD EPYC), summing to 91 s.", "BoltzTraP2, band interpolation and Boltzmann transport (12 atoms, 9 bands, 636 irreducible k-points): 24 s on 4 vCPUs (Intel Xeon).", "Together these used 26 vCPU-minutes."]}}